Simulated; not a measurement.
{"formula": "C24H14F12N4O8Rh2", "space_group": "P-1", "property": "band gap under pressure", "method": {"name": "r²SCAN+rVV10, from cells of slightly less and more volume with the shape and atoms relaxed, at 0 K", "program": "dft", "known_error": "In our tests of r²SCAN on nine mostly stiff crystals without moments, the gap's dE/d ln V was on average 1.0 eV from the measured one and its dE/dP 7 meV per GPa, though a soft crystal's error per GPa can be many times that."}, "notes": ["Its molecules, chains or layers are only weakly bound to one another, so the modulus, and any slope per GPa, is rough."], "caution": "Some of these results are doubtful; see the notes after them.", "values": {"gap_slope_with_pressure_meV_per_GPa": 25.2, "gap_slope_with_log_volume_eV": -0.28, "least_direct_gap_slope_with_log_volume_eV": -0.25, "hydrostatic_bulk_modulus_GPa": 10.9}, "structure": {"cell": {"a": 8.46, "b": 9.217, "c": 11.71, "alpha": 66.77, "beta": 87.77, "gamma": 62.06}, "sites": [["Rh", "2i", 0.0128, 0.0126, 0.0978], ["C", "2i", 0.0414, 0.6808, 0.1241], ["C", "2i", 0.0731, 0.4876, 0.2026], ["C", "2i", 0.1057, 0.0465, 0.3507], ["C", "2i", 0.2077, 0.1926, 0.6136], ["C", "2i", 0.3244, 0.0341, 0.469], ["C", "2i", 0.3195, 0.5741, 0.4481], ["C", "2i", 0.3471, 0.8587, 0.0138], ["C", "2i", 0.3622, 0.5629, 0.566], ["C", "2i", 0.3593, 0.0931, 0.5588], ["C", "2i", 0.4572, 0.5115, 0.3822], ["C", "2i", 0.4437, 0.2388, 0.9744], ["C", "2i", 0.4692, 0.941, 0.4135], ["O", "2i", 0.021, 0.735, 0.0067], ["O", "2i", 0.0447, 0.7601, 0.1892], ["O", "2i", 0.2627, 0.8779, 0.9185], ["O", "2i", 0.2872, 0.9008, 0.1023], ["N", "2i", 0.0427, 0.0361, 0.2691], ["N", "2i", 0.1545, 0.0748, 0.4398], ["H", "2i", 0.1381, 0.1159, 0.6572], ["H", "2i", 0.1793, 0.6329, 0.4068], ["H", "2i", 0.1064, 0.3222, 0.5395], ["H", "2i", 0.2574, 0.2189, 0.6834], ["H", "2i", 0.2547, 0.6126, 0.617], ["H", "2i", 0.4238, 0.5204, 0.2905], ["H", "2i", 0.4388, 0.8958, 0.3487], ["F", "2i", 0.0143, 0.5179, 0.6992], ["F", "2i", -0.0185, 0.5721, 0.8648], ["F", "2i", 0.2521, 0.3741, 0.249], ["F", "2i", 0.3658, 0.1998, 0.901], ["F", "2i", 0.3788, 0.4187, 0.9205], ["F", "2i", 0.3937, 0.1932, 0.0864]], "relaxed_in": "r²SCAN+rVV10", "starting_structure": "a measured one from the Crystallography Open Database"}, "ground_state": {"method": "r²SCAN+rVV10", "program": "dft", "energy_above_hull_meV_per_atom": 278, "band_gap_eV": 0.64, "magnetic_order": "none"}, "notes_on_the_results": {"notes": ["With 2% less and more volume (steps of 0.02 in ln V), and the shape and atoms relaxed, the pressure changes by +0.24 and −0.19 GPa, which is a bulk modulus of 10.9 GPa. Each 1% of volume changes a by 0.15%, b by 0.30% and c by 0.29%, and the angles too.", "The r²SCAN+rVV10 gap changes by +5 meV when squeezed and by −6 meV when stretched, so dE/d ln V is −0.28 eV and dE/dP is 25.2 meV per GPa.", "The least direct gap changes by +4 meV when squeezed and by −6 meV when stretched, so its dE/d ln V is −0.25 eV and its dE/dP is 22.8 meV per GPa.", "Its elastic constants didn't settle whether the structure is mechanically stable, and these results are for it with its symmetry kept.", "A slope of under 1 eV in the volume is within the method's error, so even its sign is unsure.", "The remaining notes are on the crystal's structure and ground state.", "In our tests on compounds of Rh, Ir, Pd, Pt or Au with oxygen or a halogen, so narrow a gap in r²SCAN+rVV10 was typically 45 to 65% narrower than HSE06's, which may itself be too wide."]}, "run_times": {"this_property": ["r²SCAN+rVV10 relaxation in a fixed cell, 11 runs (64 atoms, 60 k-points): from 73 s (6 steps) to 8.5 min (12 steps) on 16 vCPUs, summing to 43 min.", "r²SCAN+rVV10 single point with band energies, 3 runs (64 atoms, 48 k-points, bands at 21 k-points): 20 to 81 s each on 16 vCPUs, summing to 2.2 min.", "Together these used 12 vCPU-hours."]}}